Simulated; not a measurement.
{"formula": "Zn2TeSe", "space_group": "R3m", "property": "effective masses", "method": {"name": "r²SCAN+rVV10 without spin–orbit coupling or phonons, as the bare bands' conductivity masses, averaged over each edge's carriers at 300 K", "program": "The DFT code and BoltzTraP2 26.3.1", "known_error": "In our tests against HSE06 with spin–orbit coupling, r²SCAN's mean masses were 8% off for the electrons of 12 semiconductors and 13% off for the holes of nine, which were mostly too light."}, "notes": ["A carrier's mass is the harmonic mean over directions.", "The distance to the next band is the least at one k-point, among the states within 0.1 eV of the edge.", "Spin–orbit coupling on its heavy atoms can change the masses markedly.", "Spin–orbit coupling splits a degenerate valence top, and can make the holes' density-of-states mass lighter.", "The remaining notes are on the crystal's structure and ground state.", "Without spin–orbit coupling, a narrow gap in r²SCAN+rVV10 of a compound of Sb, Te, Hg or Tl can be too wide as well as too narrow.", "With spin–orbit coupling a gap in r²SCAN+rVV10 is usually too narrow, so it needn't be nearer the real one than the gap without."], "caution": "The crystal's structure or ground state is in some doubt; see the notes after the results.", "values": {"electron_mass_mₑ": 0.14, "electron_masses_by_direction_mₑ": {"in the ab plane": 0.14, "along c": 0.15}, "electron_density_of_states_mass_mₑ": 0.13, "effective_density_of_conduction_states_at_300_K_per_cm3": 1.2e+18, "conduction_bottom_at": "Γ", "distance_to_the_next_conduction_band_eV": 1.76, "hole_mass_mₑ": 0.46, "hole_masses_by_direction_mₑ": {"in the ab plane": 0.33, "along c": 1.9}, "hole_density_of_states_mass_mₑ": 1.1, "effective_density_of_valence_states_at_300_K_per_cm3": 3e+19, "valence_top_at": "Γ", "distance_to_the_next_valence_band_eV": 0.0}, "structure": {"cell": {"a": 4.151, "c": 20.311}, "sites": [["Zn", "3a", 0, 0, 0], ["Zn", "3a", 0, 0, 0.4894], ["Te", "3a", 0, 0, 0.6189], ["Se", "3a", 0, 0, 0.1201]], "relaxed_in": "r²SCAN+rVV10", "starting_structure": "a calculated one from the Materials Project"}, "ground_state": {"method": "r²SCAN+rVV10", "program": "dft", "energy_above_hull_meV_per_atom": 31, "magnetic_order": "none"}, "notes_on_the_results": {"notes": ["Two bands meet at the valence top.", "The remaining notes are on the crystal's structure and ground state.", "Another structure of this formula, one from Alexandria in space group I-42d, lies 17 meV per atom below the crystal."]}, "run_times": {"this_property": ["r²SCAN+rVV10 single point with band energies, 6 runs (4 atoms, 108 k-points): from 8 s (bands at 58 k-points) to 12 s (bands at 250 k-points) on 4 vCPUs (AMD EPYC), summing to 58 s.", "BoltzTraP2, band interpolation and Boltzmann transport (4 atoms, 4 bands, 595 irreducible k-points): 38 s on 4 vCPUs (AMD EPYC).", "Together these used 6.4 vCPU-minutes."]}}